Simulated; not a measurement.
{"formula": "MoO3", "space_group": "Pna2_1", "property": "surface energy and band edges", "of": {"face": "(1 1 0)", "termination": "2 O, with Mo2O3 at 1.71 Å beneath it as cut"}, "method": {"name": "r²SCAN on a slab, with HSE06 for the band edges that are marked so", "program": "dft", "known_error": "In our tests on ten faces, ionisation energies were on average 0.4 eV off in HSE06 and 0.8 in r²SCAN, and up to 1.1 and 1.7 too low (MgO), and seven faces' affinities 0.3 and 0.4 eV off on average, and up to 0.9 and 1.2; the surface energy is untested."}, "notes": ["The band edges are the crystal's own, and leave out the face's states in the gap.", "The cut isn't flat, but goes round some atoms.", "The cut breaks 7.2 Mo–O (2.24 to 2.26 Å) bonds per nm², for the two new faces together.", "The slab is bare and stoichiometric. A learned potential (PET-OMat) chose its cut and starting positions, from which r²SCAN relaxed it, with its middle held. A reconstruction may have been missed.", "The remaining notes are on the crystal's structure and ground state.", "The gap in r²SCAN is typically 20 to 30% too narrow, by our tests."], "values": {"surface_energy_J_per_m2": 0.29, "ionisation_energy_eV": 8.1, "electron_affinity_eV": 5.9, "ionisation_energy_hse06_eV": 8.8, "electron_affinity_hse06_eV": 5.72, "gap_at_face_eV": 1.8, "empty_surface_states_below_conduction_bottom_eV": 0.4, "tensile_surface_stress_averaged_over_directions_N_per_m": 1.0, "outer_atoms_move_out_from_slab_middle_A": {"O": 0.16}}, "measured": ["Measured on MoO3 (Pnma): electron affinity 6.4 eV.", "Measured on MoO3 (Pnma): ionisation energy 9.5 eV."], "structure": {"cell": {"a": 5.587, "b": 5.423, "c": 7.164}, "sites": [["Mo", "4a", 0.0834, 0.006, 0], ["O", "4a", 0.0083, 0.9309, 0.2479], ["O", "4a", 0.1987, 0.2867, 0.4594], ["O", "4a", 0.2512, 0.7711, 0.5362]], "relaxed_in": "r²SCAN", "starting_structure": "a calculated one from the Alexandria database", "slab": {"atoms": 80, "thickness_A": 19.5, "surface_cell": {"a": 7.16, "b": 7.79, "gamma": 90.0}}}, "ground_state": {"method": "r²SCAN", "program": "dft", "energy_above_hull_meV_per_atom": 0, "magnetic_order": "none"}, "notes_on_the_results": {"notes": ["Another cut of this face gives 0.31 J/m²."]}, "run_times": {"this_property": ["The learned potential PET-OMat, first guess at the structure, which DFT may not use (16 atoms): 9 s on 4 vCPUs (Intel Xeon).", "The learned potential PET-OMat, screening and relaxations of candidate slabs, 3 runs (at most 128 atoms): from 1.8 min (1 face) to 8.6 min (12 faces) on 16 vCPUs (Intel Xeon), summing to 12 min.", "r²SCAN relaxation in a fixed cell, 7 runs (9 k-points, cell with vacuum): from 20 s (32 atoms, 6 steps) to 80 s (80 atoms, 8 steps) on 16 vCPUs (AMD EPYC), summing to 5.0 min.", "r²SCAN single point, 5 runs (cell with vacuum): from 20 s (48 atoms, 9 k-points) to 33 s (80 atoms, 9 k-points) on 16 vCPUs, summing to 2.2 min.", "r²SCAN single point, 8 runs: from 14 s (16 atoms, 60 k-points) to 49 s (32 atoms, 12 k-points, cell with vacuum) on 4 vCPUs (AMD EPYC), summing to 4.2 min.", "r²SCAN single point with band energies, 3 runs (cell with vacuum): from 61 s (48 atoms, 12 k-points, bands at 29 k-points) to 84 s (80 atoms, 9 k-points, bands at 16 k-points) on 16 vCPUs, summing to 3.7 min.", "r²SCAN single point with band energies, 2 runs (16 atoms, bands at 1 k-point): 10 s (32 k-points) and 13 s (54 k-points) on 4 vCPUs (AMD EPYC).", "HSE06 single point with band energies (16 atoms, 54 k-points, bands at 3 k-points): 40 s on 16 vCPUs (AMD EPYC).", "HSE06 single point, 3 runs (cell with vacuum): from 3.5 min (32 atoms, 6 k-points) to 10 min (48 atoms, 4 k-points) on 16 vCPUs, summing to 22 min.", "Together these used 12 vCPU-hours.", "These runs were for 4 cuts of its faces together."]}}